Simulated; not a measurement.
{"film": "amorphous In–Ga–Zn oxide (In:Ga:Zn = 5:1:6)", "defect": "an added water molecule", "series": "Water molecules in amorphous In–Ga–Zn oxide (In:Ga:Zn = 5:1:6), from site to site", "method": "Plane-wave PAW DFT in our DFT code, at the one k-point (¼, ¼, ¼) and at the film's own fixed lattice. r²SCAN found the structures, with the middle of a smooth cutoff at 330 eV in the searches and then at 540 eV. HSE06, DD-PBE0 and HISS are single points at those structures, at 510 eV. DD-PBE0 has 1/ε∞ = 0.256 of exact exchange, by the film's calculated ε∞, and HISS is a double range-separated hybrid. An even number of electrons was relaxed without spin, and then tested for a lower magnetic state in r²SCAN, but not in the hybrids. \"HSE06, relaxed\" is no single point, but has each structure converged again in HSE06. At each charge DFT relaxed starting structures about the site. Where a first round of those gave a form of the wanted sort, with an even number of electrons, a learned potential proposed more. The lowest form of that sort was taken, which needn't be the lowest in the cell. Where hops were searched, it then settled, step by step, into any lower minimum that it reaches with its charge kept, either over less than 0.2 eV or, if that minimum is no hop away, by a way no higher than its lowest hop. The film wasn't annealed about it. Only the neutral molecule was searched, whole or split into two hydroxyls. For those, each H in turn was also tried on every O within 6 Å of the chosen one, so they needn't be neighbours. The first starts lay within about 3.5 Å of the chosen O, and were followed wherever they relaxed to. No dispersion correction was added, which would lower a molecule's energy in the film. Its turning and rattling are treated as harmonic vibrations, which is crude in a wide void. A formation energy counts from the free molecule at rest. The edges are from a 2×2×2 mesh through Γ. Electrons that spread over more than a quarter of the atoms are the band's, and give no value. Atoms' charges and spins, lengths and harmonic wavenumbers are r²SCAN's, the last with all but the defect's own atoms held. A free energy adds the ideal gases, those atoms' modes and an O₂'s spin states, less the chosen O's three modes for each O of the film that those atoms include or replace, and no other change in the film's vibrations or edges. To see whether the glass itself had relaxed, each of r²SCAN's forms was undone and relaxed, which can miss a gain. A form one hop away wasn't, and may include one. It's the end of a hop that was recorded, and others may end lower. In, Ga and Zn count as bonded to O, F or N within 2.65, 2.35 and 2.5 Å, and to Cl within 0.35 more. Two anions are bonded within 2.1 Å, or 2.3 with Cl. A metal's count of O leaves out an added O₂. Its bond to O is broken or made if it passes that length by 0.15 Å on both sides. Coordinates are in Å from the middle of the defect's anions, or from the O that has most of a lone hole, as are a form's distances to the chosen site and to other forms. The film's change leaves out any atom that is added or taken out, with its bonds.", "film's_making": "The film is modelled by 7 cubic, periodic and stoichiometric cells of 162 atoms, with no surface and no hydrogen of their own. A learned potential cooled each from a melt, at 10 K/ps from 1,900 to 700 K, at no pressure. 1 more of this film's cells was dropped for beginning to crystallise. r²SCAN relaxed the cells to zero pressure, though a cube keeps a shear stress of about 1 GPa, and aged them: it put a vacancy (neutral, and +2) or a proton at each O, or a hydride beside each metal atom, relaxed, undid that and relaxed again, and kept any form that was over 0.04 eV lower with no O–O or metal–metal bond. A wider search can still find lower ones. A sputtered or ALD film isn't made so, and its structure may differ.", "known_errors": "At 30 sites of ten such defects in three compositions, r²SCAN's search was repeated with up to twice the starts and other random shakes. Of their 55 forms, 51 kept their energy within 0.05 eV. The other four differed by 0.3 to 0.5 eV (20 to 35% of r²SCAN's mean gap), two each way, so a search can miss a lower form. In cells four times as large, relaxed again in r²SCAN at the lower cutoff and with no new search, 55 formation energies moved by 0.13 eV, and 39 levels by 0.12 (root mean squares; both about 9% of that gap). Those of charged added O, of two holes and of two trapped electrons moved by up to 0.5. At the same structures, 16 r²SCAN levels differed in VASP by 0.04 eV, and 47 formation energies by 0.08 (root mean squares; 3 and 6% of that gap).", "lab_check": "No energy or level of this defect in an amorphous film was compared with a measurement, so those and their trends with composition are unchecked. In crystals, the enthalpies of making Zn(OH)₂, GaOOH and In(OH)₃ from their metals' oxides and water vapour were compared with measured ones, at 298 K and with r²SCAN's harmonic modes. HSE06's were 20% off (0.14 eV for each H₂O; a root mean square), within our bar of 0.2 eV, DD-PBE0's 19%, HISS's 18% and r²SCAN's 6%. HSE06's changes between metals were off by 97% of the measured changes (0.2 eV), which misses our bar of 50%, mostly as it binds GaOOH's water too weakly. The other hybrids' were about as far off, and r²SCAN's by 25%.", "cell": {"atoms": "In30 Ga6 Zn36 O90", "side_Å": 12.78, "film's_density_g/cm³": 6.14}, "site": "cell 3, site 86, an O that was chosen beside its cell's widest void", "cell's_gap_eV": {"r²SCAN": 0.97, "HSE06": 2.08, "DD-PBE0": 2.82, "HISS": 2.95, "HSE06, relaxed": 2.13}, "charges": [{"charge": "0", "starting_structures": "170", "it_is": "two hydroxyls", "its_anions": [{"atom": "O", "its_metals_(and_how_many_O_each_has)": "In at 2.16 Å (6 O), In at 2.23 Å (6 O), Zn at 2.42 Å (5 O)", "Bader_charge_e": -1.3}, {"atom": "O", "its_metals_(and_how_many_O_each_has)": "In at 2.17 Å (5 O), Zn at 2.19 Å (4 O), In at 2.25 Å (5 O)", "Bader_charge_e": -1.26}], "hydrogen": [{"nearest_O_Å": 0.985, "next_O_Å": 1.74, "between_those_O_Å": 2.7, "nearest_O's_metals": "In at 2.16 Å (6 O), In at 2.23 Å (6 O), Zn at 2.42 Å (5 O)", "other_H_Å": 7.523, "Bader_charge_e": 0.61}, {"nearest_O_Å": 0.977, "next_O_Å": 1.93, "between_those_O_Å": 2.65, "nearest_O's_metals": "In at 2.17 Å (5 O), Zn at 2.19 Å (4 O), In at 2.25 Å (5 O)", "other_H_Å": 7.523, "Bader_charge_e": 0.59}], "from_the_chosen_site_Å": 3.99, "film's_change": {"furthest_move": "Zn by 1.32 Å", "move_over_0.5_Å": "2 Zn and 2 O", "bonds_broken": "1 In–O and 4 Zn–O", "bonds_made": "2 In–O and 1 Zn–O"}, "atoms_within_3.5_Å_xyz": "O -0.81 0.35 -0.22; Zn -0.07 -1.37 0.49; Zn 0.67 0.26 -1.54; O 1.42 -1.39 -1.00; Zn -0.91 1.98 0.85; O 0.20 -1.20 2.41; In -2.42 0.42 -1.80; O -0.58 0.34 -3.05; O 0.18 2.00 2.49; O -0.83 -3.09 0.19; O 1.65 1.86 -2.06; Zn 3.20 -1.27 -0.28", "its_own_atoms'_wavenumbers_cm⁻¹": [3526, 3299, 1100, 974, 837, 631, 430, 422, 364, 320, 272, 217], "formation_energy_eV": {"r²SCAN": -1.08, "HSE06": -0.75, "DD-PBE0": -0.78, "HISS": -0.94, "HSE06, relaxed": -0.74}, "to_add_for_a_free_energy_eV": {"against": "0.01 bar of H₂O", "100 °C": 0.82}, "lowest_form_of_the_other_sort": {"it_is": "a whole molecule", "its_anions": [{"atom": "O", "its_metals_(and_how_many_O_each_has)": "Zn at 2.13 Å (5 O)", "Bader_charge_e": -1.28}], "hydrogen": [{"nearest_O_Å": 1.009, "next_O_Å": 1.6, "between_those_O_Å": 2.58, "nearest_O's_metals": "Zn at 2.13 Å (5 O)", "other_H_Å": 1.531, "Bader_charge_e": 0.63}, {"nearest_O_Å": 0.983, "next_O_Å": 1.83, "between_those_O_Å": 2.69, "nearest_O's_metals": "Zn at 2.13 Å (5 O)", "other_H_Å": 1.531, "Bader_charge_e": 0.6}], "from_the_chosen_site_Å": 2.48, "film's_change": {"furthest_move": "Zn by 0.72 Å", "move_over_0.5_Å": "1 Zn and 1 O", "bonds_broken": "1 In–O and 1 Zn–O", "bonds_made": "1 In–O and 1 Zn–O"}, "its_own_atoms'_wavenumbers_cm⁻¹": [3390, 2856, 1665, 962, 806, 635, 357, 281, 173], "formation_energy_eV": {"r²SCAN": -0.22, "HSE06": 0.09, "DD-PBE0": 0.06, "HISS": -0.04, "HSE06, relaxed": 0.1}, "to_add_for_a_free_energy_eV": {"against": "0.01 bar of H₂O", "100 °C": 0.84}}}], "two_hydroxyls_over_the_whole_molecule_eV": {"r²SCAN": -0.86, "HSE06": -0.84, "DD-PBE0": -0.84, "HISS": -0.9, "HSE06, relaxed": -0.84}, "notes": ["In the form of the other sort, the film doesn't go back once the defect is undone, but in r²SCAN stays 0.12 eV over where it began."], "note_on_the_runs": "A run of rough relaxations has up to four, with the time of all and the steps of the longest.", "run_times": ["rough r²SCAN relaxations of a search, in our DFT code, 47 runs (162 to 165 atoms): 255 to 1,710 s each on 4 vCPUs (AMD EPYC, Intel Xeon).", "relaxations with a learned potential, and not DFT (165 atoms): 7 s on one shared H100.", "r²SCAN relaxation and single point, in our DFT code, 3 runs (162 to 165 atoms): 214 to 580 s each on 8 vCPUs (Intel Xeon).", "single points in HSE06, DD-PBE0, HISS, with the search for lower states, in our DFT code, 2 runs (165 atoms): 65 to 80 s each on one H100.", "HSE06 relaxation and single point, in our DFT code, 2 runs (165 atoms): 27 to 37 s each on one H100.", "r²SCAN force constants by finite differences, in our DFT code, 3 runs (162 to 165 atoms): 239 to 873 s each on 8 vCPUs (AMD EPYC, Intel Xeon).", "the molecule H₂O in each method, with its modes, in our DFT code (3 atoms): 229 s on 8 vCPUs (AMD EPYC 9755).", "rough r²SCAN relaxations of a search, in our DFT code (162 atoms): 49 s on 8 vCPUs (AMD EPYC).", "r²SCAN relaxation and single point, in our DFT code (162 atoms): 16 s on one H200.", "single points in HSE06, DD-PBE0, HISS, with the search for lower states, in our DFT code (162 atoms): 36 s on one H200.", "HSE06 relaxation and single point, in our DFT code (162 atoms): 24 s on one H200.", "single points in r²SCAN, HSE06, DD-PBE0, HISS, with the search for lower states, in our DFT code (162 atoms): 139 s on one H200.", "single points in HSE06, with the search for lower states, in our DFT code (162 atoms): 37 s on one H200."]}